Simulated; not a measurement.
{"formula": "GaAl3N4", "space_group": "Cm", "property": "point defect", "of": {"defect": "Mg on Ga's site"}, "method": {"name": "DD-RSH-CAM supercell at one k-point, with the atoms held where r²SCAN left them after a search in PBEsol, and corrected for its size", "program": "VASP 6.6.1, with our DFT code for the band gap and the permittivities, and pydefect 0.10.1 for the correction", "known_error": "Four deep acceptors' levels were 0.4 to 1.2 eV deeper than measured."}, "notes": ["Charges from +1 to −1 were calculated, in a supercell of 64 atoms whose images lie 9.7 Å apart. There, at one mean-value k-point, away from Γ, VASP relaxed seven defect structures with PBEsol, and then, with r²SCAN, the best at each charge that the defect held. A relaxation stops, often at its first step in the second functional, once it is predicted to gain under 4 meV more in the first or 8 meV in the second, and that gain is counted. One that runs out of steps may have up to 50 meV left. The size correction (after Kumagai and Oba) uses a static permittivity of 8.1 to 9.4 by axis.", "Only the nearest neighbours are listed, so longer bonds may be left out.", "The remaining notes are on the crystal's structure and ground state.", "The gap in r²SCAN is typically 20 to 30% too narrow, by our tests."], "caution": "Some of these results are doubtful; see the notes after them.", "values": {"host_band_gap_eV": 5.65, "stable_charges": [0, -1], "further_charges_may_be_stable": true, "transition_levels": [{"charges": "0/-1", "above_valence_band_eV": 1.18, "below_conduction_band_eV": 4.47}]}, "structure": {"cell": {"a": 11.437, "b": 3.125, "c": 5.41, "beta": 118.23}, "sites": [["Ga", "2a", 0, 0, 0], ["Al", "2a", 0.2479, 0, 0.5825], ["Al", "2a", 0.4992, 0, 0.4999], ["Al", "2a", 0.7503, 0, 0.0836], ["N", "2a", 0.1937, 0, 0.1936], ["N", "2a", 0.4357, 0, 0.7633], ["N", "2a", 0.6886, 0, 0.6899], ["N", "2a", 0.9389, 0, 0.2791]], "relaxed_in": "r²SCAN", "starting_structure": "an ordered model of a disordered alloy, made by putting other elements into a structure from the Materials Project or the Crystallography Open Database and relaxing it with the learned potential PET-OMat"}, "ground_state": {"method": "r²SCAN", "program": "our DFT code", "energy_above_hull_meV_per_atom": 5, "magnetic_order": "none"}, "notes_on_the_results": {"notes": ["VASP then ran DD-RSH-CAM on three of the defect's structures and on the perfect cell, with the atoms held. Those are the states that were stable in r²SCAN or might become so, and the hybrid hasn't tested any other charge. The valence-band top is the perfect cell's highest level, moved by r²SCAN's step from its k-point to the true top, and the gap of 5.7 eV is DD-RSH-CAM's by our DFT code. DD-RSH-CAM's share of exact exchange falls from 100% at short range to 22% at long range, which is the inverse of the crystal's electronic permittivity, and is half way between at 0.3 Å.", "As the Fermi level rises through the gap, the defect's charge goes from 0 to −1. (0/−1) lies 1.18 eV above the valence-band top and 4.47 eV below the conduction-band bottom. No positive state was found to be stable in the gap (but no starting structure put a second hole into the first one's distortion).", "Counting from the valence-band top, the study from r²SCAN's energies, in HSE06's gap of 4.9 eV, has (0/−1) at 0.95 eV. That puts (0/−1) 3.94 eV below HSE06's conduction-band bottom. That study's energy at a charge of 0 isn't plain r²SCAN's, whose self-interaction tends to spread a carrier. The trapped hole's energy is taken from its orbital, as calculated in the same structure without that carrier.", "At a charge of −1, it has 4 N at 2.01 to 2.05 Å, where Ga had 4 N at 1.94 Å. At a charge of 0, with one unpaired electron and 62% of the atoms' spin on one N, it has 4 N at 1.99 to 2.12 Å, where Ga had 4 N at 1.94 Å.", "With self-interaction taken out, the study in r²SCAN traps a hole 0.95 eV from the valence-band top, at a charge of 0. Methods can differ by half an eV or more on such a carrier, even on one structure.", "Another form of this crystal is 3 meV per atom lower, so this one may be unstable to a distortion that this supercell can't hold."]}, "run_times": {"this_property": ["Our DFT code, r²SCAN DFPT permittivity and Born charges with their ground state (8 atoms, 120 k-points, further k-points of its own for the field's response): 10 s on 4 vCPUs (AMD EPYC 9R45).", "Our DFT code, RPA@r²SCAN dielectric matrix at one q-point with its ground state (8 atoms, 9 k-points, 765 empty bands, 150 eV screening cutoff): 15 s on 4 vCPUs (Intel Xeon).", "Our DFT code, DD-RSH-CAM single point (8 atoms, 72 k-points): 17 s on 16 vCPUs (AMD EPYC).", "Our DFT code, r²SCAN single point (8 atoms, 120 k-points): 4 s on 4 vCPUs (Intel Xeon 6975P-C).", "Our DFT code, HSE06 single point (8 atoms, 72 k-points): 10 s on 16 vCPUs (AMD EPYC).", "Our DFT code, r²SCAN single point with band energies (8 atoms, 243 k-points, bands at 4 k-points): 7 s on 4 vCPUs (AMD EPYC 9R45).", "Our DFT code, r²SCAN DFPT Γ-point phonons, permittivity and Born charges with their ground state (8 atoms, 120 k-points, further k-points of its own for the field's response): 43 s on 4 vCPUs (Intel Xeon Platinum 8488C).", "pydefect, finite-size charge corrections, 11 runs: 2 to 3 s each on 4 vCPUs, summing to 25 s.", "Its runs, timed or not, include those on the perfect crystal, and the semilocal search for the defect's structures."]}}